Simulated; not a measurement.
{"formula": "Al2PuAmO6", "space_group": "I-42m", "property": "relaxed structure and formation energy", "method": {"name": "r²SCAN+U (U = 1 eV on Pu)", "program": "dft", "known_error": "On 18 oxides and halides of Np and Pu in our tests, each left out of the fit of its elements' energies, it missed measured formation enthalpies by 0.04 eV per atom on average, but, partly against estimated enthalpies, it put some halides 0.05 to 0.27 too low."}, "notes": ["DFT took every step of the relaxation. No distortion of lower symmetry was looked for, except any that an order of spins or orbitals brings, so the crystal may be unstable against one.", "The values with spin–orbit coupling rest on a further run, with no atom moved and the spins started along c. All the others leave it out.", "The hull is built from a list of measured and predicted phases of these elements, in the same method. Most of those were relaxed by a learned potential and then loosely by DFT, which in a few left the potential's cell as it was.", "The energies of the metals with a U, and of O₂, F₂ and Cl₂, each have a shift that is fitted to measured formation enthalpies.", "The density takes Pu's mass number as 244.", "The density takes Am's mass number as 243.", "A label such as O1 counts that element's sites, in the structure's order.", "Nearly all the compounds of Am from which the hull is built are copies of like elements' compounds, so a missing competing phase is likelier than usual.", "A partly filled 5f shell has several states in r²SCAN, and a calculation can end in one that is up to 0.1 eV per atom above the lowest, with another gap and another ranking of the magnetic orders. In our tests against measurement, r²SCAN bound trivalent americium too weakly, by about 0.8 eV for each Am atom, and tetravalent by 0.4. So it can make americium divalent where it really isn't.", "The formation energy isn't corrected for spin–orbit coupling.", "r²SCAN+U can choose the wrong magnetic order, or give one to a crystal that really has none."], "caution": "Some of these results are doubtful; see the notes after them.", "structure": {"cell": {"a": 5.269, "c": 7.61}, "sites": [["Al", "4d", 0, 0.5, 0.25], ["Pu", "2a", 0, 0, 0], ["Am", "2b", 0, 0, 0.5], ["O", "4c", 0, 0.5, 0], ["O", "8i", 0.2107, 0.2107, 0.2499]], "relaxed_in": "r²SCAN+U (U = 1 eV on Pu)", "before_relaxation": {"source": "a guess, made by putting other elements into another crystal's structure, with its cell estimated from like compounds, by learned potentials and a fit to DFT's volumes", "space_group": "Cm", "cell": {"a": 7.471, "b": 7.462, "c": 5.283, "beta": 134.63}, "sites": [["Al", "4b", 0, 0.2499, 0], ["Pu", "2a", 0.0042, 0, 0.504], ["Am", "2a", 0.4948, 0, 0.4964], ["O", "2a", 0.5602, 0, 0.0476], ["O", "2a", 0.941, 0, 0.9522], ["O", "4b", 0.2501, 0.2126, 0.9997], ["O", "4b", 0.25, 0.2238, 0.5001]]}}, "values": {"formation_energy_eV_per_atom": -3.454, "energy_above_hull_meV_per_atom": 8, "band_gap_eV": 0.0, "states_at_fermi_level_per_eV_per_atom": 0.18, "unenhanced_sommerfeld_coefficient_mJ_per_K2_per_mol_of_atoms": 0.43, "density_g_per_cm3": 10.01, "volume_Å3_per_atom": 10.56, "magnetic_order": "ferromagnetic", "kind_of_order_is_decided_in_this_method": false, "net_moment_μB_per_formula_unit": 11.0, "band_gap_with_spin_orbit_eV": 0.0, "states_at_fermi_level_with_spin_orbit_per_eV_per_atom": 0.21, "dimensions_of_bonding": 3, "is_polar": false, "nearest_neighbours_Å": {"Al–O": 1.89, "Am–O": 2.47, "Pu–O": 2.47}, "neighbours": {"Al": "6 O (4 at 1.89 and 2 at 1.90 Å) [AlO₆ octahedron]", "Pu": "12 O (4 at 2.47, 4 at 2.63 and 4 at 2.88 Å) [PuO₁₂ cuboctahedron]", "Am": "12 O (4 at 2.47, 4 at 2.63 and 4 at 2.87 Å) [AmO₁₂ cuboctahedron]", "O1": "2 Al at 1.90 Å (180° apart), 2 Pu at 2.63 Å and 2 Am at 2.63 Å", "O2": "2 Al at 1.89 Å (162° apart), 2 Pu at 2.47 and 2.88 Å and 2 Am at 2.47 and 2.87 Å"}, "shortest_distances_of_other_pairs_Å": {"Al–Pu": 3.25, "Al–Am": 3.25, "Al–Al": 3.73, "Pu–Am": 3.73}, "lowest_mixture_of_other_formulas": [{"formula": "AlAmO3", "space_group": "Pnma", "share_of_atoms": 0.5, "formation_energy_eV_per_atom": -3.401, "structure_is_by_analogy": true}, {"formula": "AlPuO3", "space_group": "Pnma", "share_of_atoms": 0.5, "formation_energy_eV_per_atom": -3.524, "structure_is_by_analogy": true}], "energy_above_that_mixture_meV_per_atom": 8}, "notes_on_the_results": {"notes": ["The states at the Fermi level are averaged over about 0.1 eV. Its bands overlap so little that this average may be what gives it most of them, so they and the Sommerfeld coefficient are only rough.", "The crystal's relaxation began in space group Cm with 10 atoms in the primitive cell, and ended within 0.03 Å of the higher symmetry of space group I-42m.", "Through its 6 O, Al shares faces with 4 Pu and 4 Am, and corners with 6 Al (Al–O–Al 162 to 180°). Through its 12 O, Pu shares faces with 8 Al and 6 Am, and corners with 12 Pu. Through its 12 O, Am shares faces with 8 Al and 6 Pu, and corners with 12 Am.", "The formation energy is relative to fcc Al, Pu's fitted energy, distorted double hcp Am (antiferromagnetic in r²SCAN, unlike the real metal) and O₂'s fitted energy.", "No other structure of this formula was found to lie lower.", "The moments on plutonium and americium are the spins alone, without the orbital moment, which opposes the spin and is usually as large or larger. The real moments on plutonium and americium, and their order, may be quite different, or they may vanish. With five 5f electrons plutonium's real moment is about 1 μB at most, and with six it is zero, so a larger spin here doesn't mean a larger real moment.", "Plutonium and americium have no stable isotopes, so this crystal is radioactive.", "The magnetic order is undecided, since the lowest states are too close to rank with confidence.", "A distortion to a lower symmetry shifts atoms by up to 0.07 Å, which is averaged out in the structure that is given. Before that averaging, Am has 12 O at 2.43 to 2.94 Å; Pu has 12 O at 2.44 to 2.92 Å.", "Occupations of the f shells' natural orbitals, out of 1 for each spin, with U = 1 eV on Pu: Pu, majority 1.00, 0.99 × 3, 0.96, 0.07, 0.06 and minority 0.05, 0.04, 0.03, 0.02, 0.01 × 3. These 5f orbitals are found without spin–orbit coupling, which would mix them, so the real states are combinations of them.", "The electrons with a U may settle in several states, and this is the lowest that a search found in this cell.", "It has no gap, as the valence and conduction bands overlap, by at least 0.17 eV. r²SCAN puts the filled 5f levels of americium too high and the empty ones too low, which can close a gap, and then makes its magnetic order unreliable. Such salts are usually insulators, so the real crystal may well have a gap.", "With spin–orbit coupling it has no gap, as the valence and conduction bands, of both spins together, overlap by at least 0.17 eV. Without it there is none, as they overlap by at least 0.17 eV. The two overlaps come from different k-points, so a change in them needn't all be the coupling's."]}, "run_times": {"relaxation_and_ground_state": ["r²SCAN+U single point, 6 runs (spin-polarised): from 32 s (10 atoms, 96 k-points) to 95 s (40 atoms, 16 k-points, light settings) on 4 vCPUs, summing to 4.9 min.", "r²SCAN+U single point, 19 runs (spin-polarised): from 12 s (20 atoms, 147 k-points, light settings) to 9.0 min (40 atoms, 200 k-points) on 16 vCPUs, summing to 29 min.", "r²SCAN+U search for the lowest filling of the orbitals, 2 runs (spin-polarised, light settings): 25 s (10 atoms, 3×3×3 k-mesh) and 59 s (40 atoms, 9 k-points) on 4 vCPUs (AMD EPYC).", "r²SCAN+U relaxation, 9 runs (spin-polarised): from 93 s (10 atoms, 800 k-points, 2 steps) to 34 min (40 atoms, 100 k-points, 18 steps) on 16 vCPUs, summing to 1.9 h.", "r²SCAN+U single point with band energies, 4 runs (20 atoms, 400 k-points, spin-polarised): from 50 s (bands at 1 k-point) to 3.6 min (bands at 334 k-points) on 16 vCPUs, summing to 7.2 min.", "r²SCAN+U single point with density of states (20 atoms, 108 k-points, 864-point k-mesh for the density of states, spin-polarised): 60 s on 16 vCPUs (Intel Xeon).", "r²SCAN+U+SOC single point with density of states (20 atoms, 108 k-points, 864-point k-mesh for the density of states): 7.9 min on 32 vCPUs (AMD EPYC).", "r²SCAN+U+SOC single point with band energies (20 atoms, 108 k-points, bands at 16 k-points): 7.8 min on 16 vCPUs (Intel Xeon).", "Together these used 46 vCPU-hours."]}}